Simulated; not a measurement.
{"formula": "Y2FeCoAl4", "space_group": "Amm2", "property": "electric field gradients and quadrupole couplings", "method": {"name": "r²SCAN", "program": "dft", "known_error": "In our tests on 74 crystals, none a known magnet or with a U, 83 quadrupole couplings lay typically 10% from the measured ones, but small ones can be far off, and in four salts with nearly degenerate d orbitals Fe's Mössbauer splittings were mostly 1.6 to 3 times too large."}, "notes": ["The gradients are for atoms at rest. Vzz is the tensor's principal value of largest size. A coupling is the size of eQVzz/h, for the isotope's tabulated quadrupole moment Q (Stone, IAEA, INDC(NDS)-0833, 2021). A site's number counts its element's sites in the structure's order.", "The gradients are those of the magnetic state, whose order, uneven filling of the orbitals or slight distortion can give a site a gradient or an asymmetry that the structure's symmetry forbids. Where it makes a site's atoms differ, the largest is given. An NQR line leaves out the hyperfine field of that order, which would split it.", "The remaining notes are on the crystal's structure and ground state.", "r²SCAN puts the magnetic metals Cr, Fe and Co too low in energy beside many of their compounds, so one that has been made can seem unstable, most of all where that element is among its competing phases.", "r²SCAN can give a metal moments that are too large, or that the real one lacks, and can choose the wrong order."], "caution": "Some of these results are doubtful; see the notes after them.", "structure": {"cell": {"a": 6.998, "b": 4.018, "c": 10.277}, "sites": [["Y", "2a", 0, 0, 0], ["Y", "2b", 0.5, 0, 0.1238], ["Fe", "2a", 0, 0, 0.2767], ["Co", "2b", 0.5, 0, 0.8497], ["Al", "4c", 0.2005, 0, 0.7235], ["Al", "4c", 0.3114, 0, 0.4047]], "relaxed_in": "r²SCAN", "starting_structure": "a calculated one from the Open Quantum Materials Database"}, "values": {"sites": {"Y1": {"Vzz_1e21_V_per_m2": 5.61, "asymmetry": 0.91}, "Y2": {"Vzz_1e21_V_per_m2": -8.16, "asymmetry": 0.62}, "Fe": {"Vzz_1e21_V_per_m2": -2.36, "asymmetry": 0.15}, "Co": {"Vzz_1e21_V_per_m2": -1.64, "asymmetry": 0.84, "isotope": "59Co", "quadrupole_coupling_size_MHz": 16.6, "highest_NQR_line_MHz": 3.29}, "Al1": {"Vzz_1e21_V_per_m2": 2.17, "asymmetry": 0.28, "Vzz_axis": "along c", "isotope": "27Al", "quadrupole_coupling_size_MHz": 7.68, "highest_NQR_line_MHz": 2.27}, "Al2": {"Vzz_1e21_V_per_m2": 2.39, "asymmetry": 0.06, "Vzz_axis": "along c", "isotope": "27Al", "quadrupole_coupling_size_MHz": 8.48, "highest_NQR_line_MHz": 2.54}}}, "ground_state": {"method": "r²SCAN", "program": "dft", "energy_above_hull_meV_per_atom": 86, "magnetic_order": "antiferromagnetic"}, "notes_on_the_results": {"notes": ["By Löwdin's projections, Al1's p orbital along the axis of Vzz holds 0.77 electrons, and the two across it 0.84 each on average; Al2's p orbital along the axis of Vzz holds 0.75 electrons, and the two across it 0.83 each on average. These counts move charge from anions to cations, so they compare only between sites with like neighbours, and to about 0.03 electron. In our tests an imbalance of under 0.2 electron followed the gradient poorly.", "At Y1, Y2, Fe and Co, a coarser mesh of k-points may change the gradient by up to a quarter, or by 0.04 × 10²¹ V/m² where it is small.", "Where the asymmetry is near 1, Vzz's sign and axis say little.", "The remaining notes are on the crystal's structure and ground state.", "Against the structure on which the magnetic orders were first compared, the lowest one's relaxation strains the crystal by up to 1.2% and shifts atoms by up to 0.05 Å."]}, "run_times": {"this_property": ["r²SCAN single point with electric field gradients, 2 runs (16 atoms, spin-polarised): 50 s (300 k-points) and 72 s (768 k-points) on 16 vCPUs (AMD EPYC).", "r²SCAN single point (16 atoms, 300 k-points, spin-polarised): 44 s on 16 vCPUs (AMD EPYC).", "Together these used 44 vCPU-minutes."]}}